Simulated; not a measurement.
{"formula": "LiCuRhF6", "space_group": "C2/c", "property": "altermagnetism and spin splitting", "method": {"name": "r²SCAN+U (U = 3 eV on Cu)", "program": "dft", "known_error": "Its classing of a given order agreed with a second analysis for all 137 antiferromagnets in our tests, and r²SCAN overstated the largest splitting by 40% in the one metal that we set against photoemission (Yang et al., arXiv:2405.12575)."}, "notes": ["In the calculated order, spins are opposed in all of the Cu–Cu pairs at 4.46 Å and in none at 4.93 Å. The real crystal's pattern can be another.", "The remaining notes are on the crystal's structure and ground state.", "In our tests on five chlorides and bromides, the gap in r²SCAN with a U was up to 1.5 eV too narrow. We have tested no fluoride, whose gap may be several eV too narrow.", "r²SCAN+U can choose the wrong magnetic order, or give one to a crystal that really has none.", "Where Cu is beyond divalent, the gap and the moments can be false: r²SCAN with a U gave both to LaCuO₃, whose films are paramagnetic metals (Wang et al., arXiv:2504.07369, 2025).", "With a U, an order of the d orbitals can distort a crystal far more than it really does."], "values": {"is_altermagnet": true, "largest_spin_moment_within_a_sphere_μB": 0.8, "wave_type": "d", "mean_splitting_in_the_top_1_eV_of_filled_states_eV": 0.013, "mean_splitting_in_the_bottom_1_eV_of_empty_states_eV": 0.041, "largest_splitting_in_those_filled_states_eV": 0.086, "is_clearly_below_other_sorts_of_order": true, "best_other_order_less_best_altermagnet_meV_per_magnetic_atom": 0.5}, "structure": {"cell": {"a": 4.925, "b": 8.816, "c": 8.925, "beta": 92.28}, "sites": [["Li", "4e", 0, 0.3278, 0.25], ["Cu", "4a", 0, 0, 0], ["Rh", "4e", 0, 0.662, 0.25], ["F", "8f", 0.1735, 0.1642, 0.3727], ["F", "8f", 0.1755, 0.4963, 0.3737], ["F", "8f", 0.1771, 0.1762, 0.8688]], "relaxed_in": "r²SCAN+U (U = 3 eV on Cu)", "starting_structure": "a calculated one from the Alexandria database"}, "ground_state": {"method": "r²SCAN+U", "program": "dft", "energy_above_hull_meV_per_atom": 11, "magnetic_order": "antiferromagnetic"}, "notes_on_the_results": {"notes": ["It is an altermagnet, of d-wave type. No translation or inversion takes one spin's atoms to the other's, but a twofold rotation does. So the two spins' bands are split, with a sign that changes across two surfaces through Γ. Of the orders that were searched, the best that isn't an altermagnet lies 0.5 meV per Cu higher. That compares the best order of each sort on the structure and k-points of the search's rougher runs, and so leaves out what each gains by relaxing. An order that alternates from cell to cell is no altermagnet. For each of the 5 distinct ways to double the cell, the one that is most like this order was also run, with no atom moved from this order's own relaxed structure. The lowest of those, which alternates across the (010) planes, lies 0.5 meV per Cu higher. The energy that is given for the best other order counts the lowest of the doubled cells too.", "The splittings leave out spin–orbit coupling, and are between each band and the same band of the other spin at its k-point. A mean splitting is over a mesh of 1,009 k-points that is skewed to keep off the planes where symmetry allows no splitting. The largest splitting found in the top 1 eV of the filled states is 0.086 eV, between −0.30 and −0.22 eV from the valence top, at a point near k = (0.4, 0.4, −0.15). Bands are paired in order of energy, which understates a splitting where they cross. Here k is in the reciprocal axes of the conventional cell.", "Its class and wave type belong to the distorted crystal, and can be others in space group P-31c, with which the relaxation began.", "The remaining notes are on the crystal's structure and ground state.", "The crystal's relaxation began in space group P-31c with 18 atoms in the primitive cell, and didn't keep that symmetry."]}, "run_times": {"this_property": ["r²SCAN+U single point with band energies (18 atoms, 245 k-points, bands at 504 k-points, spin-polarised): 1.8 min on 16 vCPUs (Intel Xeon).", "r²SCAN+U single point, 6 runs (spin-polarised): from 24 s (18 atoms, 144 k-points) to 86 s (36 atoms, 72 k-points) on 16 vCPUs (Intel Xeon), summing to 5.1 min.", "Together these used 1.8 vCPU-hours."]}}